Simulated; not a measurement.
{"formula": "Ba3Mg3Ag2", "space_group": "Pnma", "property": "electric field gradients and quadrupole couplings", "method": {"name": "r²SCAN", "program": "dft", "known_error": "These runs use the DFT code's usual PAW data, as the ground state did."}, "notes": ["The gradients are for atoms at rest. Vzz is the tensor's principal value of largest size. A coupling is the size of eQVzz/h, for the isotope's tabulated quadrupole moment Q (Stone, IAEA, INDC(NDS)-0833, 2021). A site's number counts its element's sites in the structure's order.", "The gradients are those of the magnetic state, whose order, uneven filling of the orbitals or slight distortion can give a site a gradient or an asymmetry that the structure's symmetry forbids. Where it makes a site's atoms differ, the largest is given. An NQR line leaves out the hyperfine field of that order, which would split it."], "caution": "Some of these results are doubtful; see the notes after them.", "structure": {"cell": {"a": 9.354, "b": 17.85, "c": 6.536}, "sites": [["Ba", "4c", 0.1792, 0.25, 0.1081], ["Ba", "8d", 0.0369, 0.1079, 0.6049], ["Mg", "4c", 0.3349, 0.25, 0.5874], ["Mg", "8d", 0.1693, 0.033, 0.0974], ["Ag", "8d", 0.1163, 0.6041, 0.8826]], "relaxed_in": "r²SCAN", "starting_structure": "a calculated one from the Alexandria database"}, "values": {"sites": {"Ba1": {"Vzz_1e21_V_per_m2": 6.75, "asymmetry": 0.45, "isotope": "137Ba", "quadrupole_coupling_size_MHz": 38.5, "highest_NQR_line_MHz": 19.9}, "Ba2": {"Vzz_1e21_V_per_m2": -6.01, "asymmetry": 0.69, "isotope": "137Ba", "quadrupole_coupling_size_MHz": 34.3, "highest_NQR_line_MHz": 18.5}, "Mg1": {"Vzz_1e21_V_per_m2": -1.41, "asymmetry": 0.81, "Vzz_axis": "along b", "isotope": "25Mg", "quadrupole_coupling_size_MHz": 6.81, "highest_NQR_line_MHz": 1.86}, "Mg2": {"Vzz_1e21_V_per_m2": 1.03, "asymmetry": 0.53, "Vzz_axis": "at 79° to its shortest bond (to Ag)", "isotope": "25Mg", "quadrupole_coupling_size_MHz": 4.93, "highest_NQR_line_MHz": 1.41}, "Ag": {"Vzz_1e21_V_per_m2": 6.58, "asymmetry": 0.56}}}, "ground_state": {"method": "r²SCAN", "program": "dft", "energy_above_hull_meV_per_atom": 53, "magnetic_order": "ferromagnetic"}, "notes_on_the_results": {"notes": ["At Ba1, Ba2 and Ag, a coarser mesh of k-points may change the gradient by up to a quarter, or by 0.04 × 10²¹ V/m² where it is small.", "Where the asymmetry is near 1, Vzz's sign and axis say little.", "The remaining notes are on the crystal's structure and ground state.", "DFT often gives a metal weak moments that the real one lacks, so this one's may not be real."]}, "run_times": {"this_property": ["r²SCAN single point with electric field gradients (32 atoms, 96 k-points, spin-polarised): 7.8 min on 16 vCPUs (Intel Xeon).", "r²SCAN single point with electric field gradients on a coarser k-mesh as a check (32 atoms, 60 k-points, spin-polarised): 11 min on 16 vCPUs (Intel Xeon).", "Together these used 4.9 vCPU-hours."]}}